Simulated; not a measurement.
{"formula": "Cu2MgSiSe4", "space_group": "Pmn2_1", "property": "orbital make-up of the electronic states", "method": {"name": "r²SCAN, with Löwdin's projections of the states", "program": "our DFT code", "known_error": "In our tests on 61 crystals, our DFT code and VASP agreed within 0.05 eV on a centre and 1 point on a share nine times in ten, but another choice of orbitals often changes a share by 10 to 60% of itself, and typically moves a centre by 0.1 eV, or by 0.3 for an early metal's d and 0.7 for a metal's p."}, "notes": ["Our DFT code projects the states on free atoms' orbitals, made orthogonal by Löwdin's method, and our own script averages over energy, so counts and shares are approximate.", "A shell's centre is the mean energy of the middle 80% of its filled states, over all its element's atoms, and its marks are the means around their 10% and 90% points. Its count includes its share of the bonds, so a formally empty shell has one too.", "Energies are from the valence-band top, and states are counted down to −12 eV, or −17 for Si 3p and Se 4p. A shell may have gaps between its marks, so its centre is a mean and needn't be a level. Weight in a distant band can pull a mark far out, and the centre too.", "The shares of the highest filled and the lowest empty state are means over any states that are degenerate with them. Those within 0.3 eV can differ, since a flatter band nearby can outweigh that state.", "These states are calculated without spin–orbit coupling, which would split Se 4p.", "The remaining notes are on the crystal's structure and ground state.", "r²SCAN puts Cu's and Ag's filled d levels too high, so such a compound's gap is typically 0.6 to 1.1 eV too narrow, and can close."], "caution": "Some of these results are doubtful; see the notes after them.", "structure": {"cell": {"a": 7.955, "b": 6.782, "c": 6.514}, "sites": [["Cu", "4b", 0.2475, 0.1769, 0], ["Mg", "2a", 0, 0.3461, 0.4891], ["Si", "2a", 0, 0.6764, 0.9915], ["Se", "2a", 0, 0.3532, 0.887], ["Se", "2a", 0, 0.6966, 0.3441], ["Se", "4b", 0.2315, 0.8408, 0.8679]], "relaxed_in": "r²SCAN", "starting_structure": "a measured one from the Crystallography Open Database"}, "values": {"filled_shells": {"Cu 3d": {"electrons_per_atom": 9.8, "centre_eV": -1.71, "lower_mark_eV": -3.5, "upper_mark_eV": -0.7}, "Si 3p": {"electrons_per_atom": 2.3, "centre_eV": null, "lower_mark_eV": null, "upper_mark_eV": -2.6}, "Se 4p": {"electrons_per_atom": 4.8, "centre_eV": -3.75, "lower_mark_eV": -6.1, "upper_mark_eV": -0.9}}, "shares_within_0.3_eV_of_the_valence_band_top_percent": {"Cu 3d": 50, "Se 4p": 46, "Si 3p": 1, "the rest": 3}, "shares_within_0.3_eV_of_the_conduction_band_bottom_percent": {"Se 4p": 20, "Cu 3d": 2, "Si 3p": 1, "the rest": 78}, "shares_of_the_highest_filled_state_percent": {"Se 4p": 50, "Cu 3d": 48, "the rest": 2}, "shares_of_the_lowest_empty_state_percent": {"Se 4p": 12, "Cu 3d": 1, "the rest": 86}}, "ground_state": {"method": "r²SCAN", "program": "our DFT code", "energy_above_hull_meV_per_atom": 14, "magnetic_order": "none"}, "notes_on_the_results": {"notes": ["Part of Si 3p lies far down, among the s bands, which pull its lower mark down to −13.9 eV, and can pull its centre too, which comes out at −6.89 eV, so neither is given as a value.", "The rest of the states lies in shells that aren't named, such as most elements' outer s, or in no orbital, as between the atoms. At the conduction-band bottom it is so large that the named shells are a poor description. Most metals' empty p shells aren't projected on, so their neighbours' counts and shares take in part of that weight."]}, "run_times": {"this_property": ["Our DFT code, r²SCAN single point with density of states (16 atoms, 4×4×4 k-mesh, 504-point k-mesh for the density of states): 72 s on 16 vCPUs (Intel Xeon)."]}}